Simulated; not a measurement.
{"formula": "Pa2SnS6", "space_group": "C2/c", "property": "band gap under pressure", "method": {"name": "r²SCAN+rVV10, from cells of slightly less and more volume with the shape and atoms relaxed, at 0 K", "program": "dft", "known_error": "In our tests of r²SCAN on nine mostly stiff crystals without moments, the gap's dE/d ln V was on average 1.0 eV from the measured one and its dE/dP 7 meV per GPa, though a soft crystal's error per GPa can be many times that."}, "notes": ["The slopes leave out spin–orbit coupling, which can change them.", "The remaining notes are on the crystal's structure and ground state.", "Few compounds of Pa have been made, so a missing competing phase is likelier than usual.", "The gap in r²SCAN+rVV10 is typically 20 to 30% too narrow, by our tests.", "With spin–orbit coupling a gap in r²SCAN+rVV10 is usually too narrow, so it needn't be nearer the real one than the gap without."], "caution": "Some of these results are doubtful; see the notes after them.", "values": {"gap_slope_with_pressure_meV_per_GPa": null, "gap_slope_with_log_volume_eV": null, "least_direct_gap_slope_with_log_volume_eV": null, "hydrostatic_bulk_modulus_GPa": null}, "structure": {"cell": {"a": 13.001, "b": 12.066, "c": 6.836, "beta": 108.73}, "sites": [["Pa", "8f", 0.2292, 0.0866, 0.4553], ["Sn", "4e", 0, 0.6149, 0.25], ["S", "8f", 0.1324, 0.4522, 0.1569], ["S", "8f", 0.1279, 0.0762, 0.063], ["S", "8f", 0.1364, 0.2547, 0.5718]], "relaxed_in": "r²SCAN+rVV10", "starting_structure": "a calculated one from the Alexandria database"}, "ground_state": {"method": "r²SCAN+rVV10", "program": "dft", "energy_above_hull_meV_per_atom": 89, "band_gap_eV": 1.53, "band_gap_with_spin_orbit_eV": 1.38, "magnetic_order": "none"}, "notes_on_the_results": {"notes": ["Under pressure the structure rearranges, with atoms moving by up to 0.13 Å, so the numbers that follow may be far off, and don't count as results. With 2% less and more volume (steps of 0.02 in ln V), and the shape and atoms relaxed, the pressure changes by +0.29 and −0.32 GPa, which is a bulk modulus of 15.2 GPa. Each 1% of volume changes a by 0.04%, b by 0.51% and c by −0.02%, and the angles too. The r²SCAN+rVV10 gap changes by −6 meV when squeezed and by +17 meV when stretched. Those make no single slope. The squeezed side alone gives a dE/d ln V of 0.30 eV and the stretched side 0.87, and neither counts as a result. The least direct gap changes by +1 meV when squeezed and by +15 meV when stretched. Those make no single slope. The squeezed side alone gives a dE/d ln V of −0.05 eV and the stretched side 0.75, and neither counts as a result.", "The remaining notes are on the crystal's structure and ground state.", "The crystal's relaxation moved far from the starting structure."]}, "run_times": {"this_property": ["r²SCAN+rVV10 relaxation in a fixed cell, 9 runs (18 atoms, 81 k-points): from 22 s (4 steps) to 83 s (5 steps) on 16 vCPUs (Intel Xeon), summing to 5.9 min.", "r²SCAN+rVV10 single point with band energies, 3 runs (18 atoms, 24 k-points, bands at 43 k-points): 9 to 17 s each on 16 vCPUs (Intel Xeon), summing to 36 s.", "Together these used 1.7 vCPU-hours."]}}